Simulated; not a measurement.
{"formula": "Sr2Sb", "space_group": "I4/mmm", "property": "relaxed structure and formation energy", "method": {"name": "r²SCAN+rVV10", "program": "dft", "known_error": "On compounds with a large volume per atom in our tests, it missed measured formation enthalpies by 0.06 eV per atom and volumes by 1.7% on average. Its competing phases and elements may have used one too. Put on one zero, their energies agreed within 0.13 meV per atom in nine of ten, but about one magnetic run in fifty ended in another state."}, "notes": ["A learned potential took the relaxation's first steps, and DFT finished it. No distortion of lower symmetry was looked for, except any that an order of spins or orbitals brings, so the crystal may be unstable against one.", "The values with spin–orbit coupling rest on a further run, with no atom moved. All the others leave it out.", "The hull is built from a list of measured and predicted phases of these elements, in the same method. Most of those were relaxed by a learned potential and then loosely by DFT, which in a few left the potential's cell as it was.", "A label such as Sr1 counts that element's sites, in the structure's order.", "Our list of phases has no other structure of this formula, so none was compared."], "caution": "Some of these results are doubtful; see the notes after them.", "values": {"formation_energy_eV_per_atom": -1.057, "energy_above_hull_meV_per_atom": 30, "cohesive_energy_eV_per_atom": 3.29, "band_gap_eV": 0.0, "states_at_fermi_level_per_eV_per_atom": 0.27, "unenhanced_sommerfeld_coefficient_mJ_per_K2_per_mol_of_atoms": 0.65, "density_g_per_cm3": 4.43, "volume_Å3_per_atom": 37.09, "magnetic_order": "none", "formation_energy_with_spin_orbit_eV_per_atom": -1.057, "band_gap_with_spin_orbit_eV": 0.0, "states_at_fermi_level_with_spin_orbit_per_eV_per_atom": 0.27, "dimensions_of_bonding": 3, "is_polar": false, "nearest_neighbours_Å": {"Sr–Sb": 3.32}, "neighbours": {"Sr1": "4 Sb at 3.46 Å and 8 Sr (4 at 3.54 and 4 at 4.03 Å)", "Sr2": "5 Sb (1 at 3.32 and 4 at 3.62 Å) and 4 Sr at 4.03 Å", "Sb": "9 Sr (1 at 3.32, 4 at 3.46 and 4 at 3.62 Å)"}, "lowest_mixture_of_other_formulas": [{"formula": "Sr5Sb3", "space_group": "P6_3/mcm", "share_of_atoms": 0.889, "formation_energy_eV_per_atom": -1.224, "structure_is_from": "the Materials Project"}, {"formula": "Sr", "share_of_atoms": 0.111}], "energy_above_that_mixture_meV_per_atom": 30}, "measured": ["Measured: volume 36.29 Å³/atom (diffraction)."], "structure": {"cell": {"a": 5.008, "c": 17.744}, "sites": [["Sr", "4c", 0, 0.5, 0], ["Sr", "4e", 0, 0, 0.1779], ["Sb", "4e", 0, 0, 0.3652]], "relaxed_in": "r²SCAN+rVV10", "before_relaxation": {"source": "a calculated one from the Materials Project", "space_group": "I4/mmm", "cell": {"a": 5.055, "c": 17.835}, "sites": [["Sr", "4c", 0, 0.5, 0], ["Sr", "4e", 0, 0, 0.1781], ["Sb", "4e", 0, 0, 0.3653]]}}, "notes_on_the_results": {"notes": ["The states at the Fermi level are averaged over about 0.1 eV. Its bands overlap so little that this average may be what gives it most of them, so they and the Sommerfeld coefficient are only rough.", "The formation energy is relative to fcc Sr (ferromagnetic in r²SCAN+rVV10, unlike the real metal; the moments lower it by about 8 meV per atom) and rhombohedral Sb.", "The relaxed crystal is itself among the listed phases, one from the Materials Project, and the Materials Project or the COD lists a sample in its space group.", "No lower state came from starting with parallel or opposed spins. The first, coarse run had moments, which died in the relaxation.", "It has no gap, as the valence and conduction bands overlap, by at least 0.11 eV.", "With spin–orbit coupling it has no gap, as the valence and conduction bands overlap by at least 0.10 eV. Without it there is none, as they overlap by at least 0.11 eV. The two overlaps come from different k-points, so a change in them needn't all be the coupling's."]}, "run_times": {"relaxation_and_ground_state": ["r²SCAN+rVV10 single point, 8 runs: from 5 s (6 atoms, 144 k-points, light settings) to 17 s (12 atoms, 72 k-points, spin-polarised, light settings) on 4 vCPUs (AMD EPYC), summing to 89 s.", "r²SCAN+rVV10 single point (12 atoms, 72 k-points, spin-polarised, light settings): 6 s on 16 vCPUs (AMD EPYC).", "r²SCAN+rVV10 relaxation, 2 runs (6 atoms): 7 s (392 k-points, 4 steps) and 18 s (243 k-points, spin-polarised, 5 steps) on 16 vCPUs (AMD EPYC).", "r²SCAN+rVV10 single point with band energies, 2 runs (6 atoms, 243 k-points): 7 s (bands at 282 k-points) and 10 s (bands at 129 k-points) on 16 vCPUs (AMD EPYC).", "r²SCAN+rVV10 single point with band energies, 2 runs (6 atoms, 243 k-points): 9 s (bands at 15 k-points) and 10 s (bands at 22 k-points) on 4 vCPUs (AMD EPYC).", "r²SCAN+rVV10 single point with density of states (6 atoms, 147 k-points, 1,176-point k-mesh for the density of states): 7 s on 16 vCPUs (AMD EPYC).", "r²SCAN+rVV10+SOC single point with density of states (6 atoms, 147 k-points, 1,176-point k-mesh for the density of states): 48 s on 16 vCPUs (AMD EPYC).", "r²SCAN+rVV10+SOC single point with band energies (6 atoms, 147 k-points, bands at 11 k-points): 8 s on 16 vCPUs (AMD EPYC).", "Together these used 37 vCPU-minutes."]}}